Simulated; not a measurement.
{"formula": "Sb2Se3", "space_group": "C2/m", "property": "surface energy and band edges", "of": {"face": "(2 0 -1)", "termination": "Se, with Sb at 0.20 Å beneath it as cut"}, "method": {"name": "r²SCAN+rVV10 on a slab, with HSE06 for the band edges that are marked so", "program": "dft", "known_error": "In our tests on ten faces, ionisation energies were on average 0.4 eV off in HSE06 and 0.8 in r²SCAN, and up to 1.1 and 1.7 too low (MgO), and seven faces' affinities 0.3 and 0.4 eV off on average, and up to 0.9 and 1.2; the surface energy is untested."}, "notes": ["Layers, chains or molecules can stay where the learned potential left them, with forces under the limit, so the outer atoms' moves are unsure.", "The cut breaks 4.4 Sb–Se (2.82 Å) bonds per nm², for the two new faces together.", "The slab is bare and stoichiometric. A learned potential (PET-OMat) chose its cut and starting positions, from which r²SCAN+rVV10 relaxed it, with its middle held. A reconstruction may have been missed.", "The values leave out spin–orbit coupling.", "The remaining notes are on the crystal's structure and ground state.", "Without spin–orbit coupling, a narrow gap in r²SCAN+rVV10 of a compound of Sb, Te, Hg or Tl can be too wide as well as too narrow."], "caution": "The crystal's structure or ground state is in some doubt; see the notes after the results.", "structure": {"cell": {"a": 14.096, "b": 4, "c": 9.913, "beta": 96.68}, "sites": [["Sb", "4i", 0.1142, 0, 0.4524], ["Sb", "4i", 0.3044, 0, 0.8632], ["Se", "4i", 0.1245, 0, 0.9616], ["Se", "4i", 0.2761, 0, 0.3452], ["Se", "4i", 0.4689, 0, 0.7088]], "relaxed_in": "r²SCAN+rVV10", "starting_structure": "a guess, made by putting other elements into another crystal's structure, and relaxing or resizing it with learned potentials", "slab": {"atoms": 40, "thickness_A": 24.2, "surface_cell": {"a": 4.0, "b": 11.65, "gamma": 80.1}}}, "values": {"surface_energy_J_per_m2": 0.28, "ionisation_energy_eV": 4.84, "electron_affinity_eV": 4.24, "ionisation_energy_hse06_eV": 4.94, "electron_affinity_hse06_eV": 4.11, "gap_at_face_eV": 0.6, "tensile_surface_stress_averaged_over_directions_N_per_m": 0.0, "outer_atoms_move_out_from_slab_middle_A": {"Se": -0.1}}, "measured": ["Measured on Sb2Se3 (Pnma): electron affinity 4.15 eV.", "Measured on Sb2Se3 (orthorhombic, Pbnm setting, Pnma): ionisation energy 5.13 eV ((100) face, XPS valence band edge and secondary electron cut-off)."], "ground_state": {"method": "r²SCAN+rVV10", "program": "dft", "energy_above_hull_meV_per_atom": 16, "magnetic_order": "none"}, "notes_on_the_results": {"notes": ["Another cut of this face gives 0.37 J/m².", "The remaining notes are on the crystal's structure and ground state.", "The crystal lies 16 meV per atom above another structure of this formula, a measured one (COD 1537807) in space group Pnma, whose strongest bonds, judged by their lengths, form chains."]}, "run_times": {"this_property": ["The learned potential PET-OMat, first guess at the structure, which DFT may not use (10 atoms): 9 s on 4 vCPUs (AMD EPYC).", "The learned potential PET-OMat, screening and relaxations of candidate slabs, 3 runs (at most 128 atoms): from 58 s (1 face) to 3.7 min (16 faces) on 16 vCPUs (AMD EPYC), summing to 6.0 min.", "r²SCAN+rVV10 relaxation in a fixed cell, 10 runs (cell with vacuum): from 22 s (30 atoms, 18 k-points, 5 steps) to 1.7 min (40 atoms, 12 k-points, 14 steps) on 16 vCPUs (AMD EPYC), summing to 8.5 min.", "r²SCAN+rVV10 single point, 16 runs: from 7 s (10 atoms, 144 k-points) to 41 s (40 atoms, 24 k-points, cell with vacuum) on 16 vCPUs (AMD EPYC), summing to 5.5 min.", "r²SCAN+rVV10 single point, 2 runs: 21 s (20 atoms, 10 k-points, cell with vacuum) and 22 s (10 atoms, 120 k-points) on 4 vCPUs (AMD EPYC).", "r²SCAN+rVV10 single point with band energies, 5 runs (24 k-points, cell with vacuum): from 37 s (30 atoms, bands at 21 k-points) to 87 s (40 atoms, bands at 26 k-points) on 16 vCPUs (AMD EPYC), summing to 5.3 min.", "r²SCAN+rVV10 single point with band energies, 2 runs (10 atoms, bands at 1 k-point): 12 s (60 k-points) and 14 s (80 k-points) on 4 vCPUs (AMD EPYC).", "HSE06 single point with band energies (10 atoms, 60 k-points, bands at 7 k-points): 35 s on 16 vCPUs (AMD EPYC).", "HSE06 single point, 5 runs (10 k-points, cell with vacuum): from 5.5 min (20 atoms) to 2.7 h (30 atoms) on 16 vCPUs (AMD EPYC), summing to 4.6 h.", "Together these used 81 vCPU-hours.", "These runs were for 5 cuts of its faces together."]}}